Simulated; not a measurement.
{"formula": "Ca3GeSe4", "space_group": "Pmm2", "property": "barrier to an ion's migration", "of": {"ion": "Ca", "charge": 2, "mechanism": "vacancy", "path": "the easiest"}, "method": {"name": "r²SCAN+rVV10 in a supercell, on paths from nudged elastic bands in the learned potential PET-MAD", "program": "The DFT code, with UPET 0.3.1 and ASE 3.30 for the paths", "known_error": "For doubly charged ions in crystals without moments we have compared only four barriers with measurements, which plain r²SCAN missed by 0.1 to 0.3 eV, three of them too low."}, "notes": ["The barrier is the least energy, above the lowest form of one isolated vacancy, at which the hops that were found join into an endless path. The energy to make the vacancy, its binding to other defects, and zero-point motion are left out.", "The supercell has 64 atoms and repeats every 11.7 Å, with the crystal's lattice held. The vacancy is made by removing Ca²⁺, against a uniform background charge, so no polaron goes with it.", "The potential's own figures come from structures that the learned potential PET-MAD relaxed and DFT didn't. The potential was trained on r²SCAN, and has no notion of charge.", "Within one search, any second potential only recalculates the energies, with no atom moved, and its figures aren't given here.", "An element's sites are numbered in the order in which the structure lists them.", "The search follows a limited number of forms and hops, and can miss a lower path.", "Fixed settings of the search for hops, unless a run says otherwise: BFGS relaxes the defect's forms to 0.015 eV/Å or for 150 steps, whichever comes first. Each hop is first relaxed halfway along, in up to 5 of the roomiest ways past the atoms in between. Only hops that may bear on a barrier, and a few more, get a band, by one of those ways. Another way gets one only if its middle lies below that band's top, so a lower way can be missed. A band starts with 5 to 9 images between its ends, and has springs of 1 eV/Å² and the improved tangent. FIRE moves it to 0.3 eV/Å or for 25 steps, and then, with its top image climbing and looser limits for the others, to 0.04 eV/Å or for 80 steps. A band that passes a resting place is split there. A top image that hasn't settled is then moved on its own, by BFGS. A hop is given up if its ends relax to other places, if over 0.12 eV/Å is left on its top image, or if an atom jumps over 2.2 Å between images. In a larger cell BFGS relaxes each form and saddle to 0.01 eV/Å or for 110 steps, with a saddle kept from moving along its unstable mode, or along its band if none is found. It counts as lost there if its fastest atom's distance to one of its 4 nearest neighbours changes by over 0.3 Å. Any band still running 120 minutes into the search is stopped, and so is any relaxation at 180 minutes.", "Fixed settings of the denser bands in PET-MAD: up to 12 hops that still have no saddle, and may decide the easiest path or the barrier that was asked for, get such bands from two starts, and keep the lower. Those have 7 to 35 images between their ends, whatever number the run has set, and springs of 5 eV/Å². FIRE moves them whole for up to 250 steps, and only then do their top images climb, by BFGS. They are given up 220 minutes into the search, and in this potential the search's other two limits on time are 180 minutes longer than usual.", "Fixed settings of DFT's correction of a hop: it takes up to 10 quasi-Newton steps, which start from the potential's force constants and move no atom over 0.2 Å. They end once the next is predicted to change the energy by under 0.02 eV, or 0.06 after the last that is allowed, and that change is added. A saddle whose first forces reach 0.15 eV/Å (rms) is also tested by a step off it, if any step is left.", "The remaining notes are on the crystal's structure and ground state.", "The gap in r²SCAN+rVV10 is typically 20 to 30% too narrow, by our tests."], "caution": "Some of these results are doubtful; see the notes after them.", "values": {"barrier_eV": 1.29, "path_crosses_the_crystal": "along c", "hops_calculated_in_DFT": [{"between": "Ca2 and Ca2", "length_Å": 4.18, "direction": "along c", "saddle_above_the_lowest_form_eV": 1.29}, {"between": "Ca2 and Ca2", "length_Å": 4.11, "direction": "along a", "saddle_above_the_lowest_form_eV": 1.44}], "energy_above_the_lowest_form_eV": {"Ca2": 0.0, "Ca1": 0.11}, "neighbours_of_the_moving_ion": {"at_the_limiting_saddle": "3 Se at 2.67 to 2.80 Å and 2 Ge at 3.28 Å", "nearest_other_atom_there": "Se at 3.33 Å", "nearest_Se_there_had_they_not_moved": "2.31 to 2.65 Å", "nearest_Se_when_it_is_on_its_lattice_site": "6 at 2.92 to 2.96 Å"}, "by_the_learned_potential_alone": {"barrier_without_size_correction_eV": null, "energies_along_the_limiting_hop_without_size_correction_eV": [0.15, 0.16, 0.07, 0.1, 0.04, 0.41, 1.14, 1.36, 1.35, 1.35, 1.17, 0.42, 0.02, 0.1, 0.2, 0.18, 0.15], "limiting_hop_bows_by_Å": 1.1}}, "structure": {"cell": {"a": 4.109, "b": 11.747, "c": 4.18}, "sites": [["Ca", "1a", 0, 0, 0], ["Ca", "2h", 0.5, 0.2519, 0.4945], ["Ge", "1b", 0, 0.5, 0.0365], ["Se", "1c", 0.5, 0, 0.4998], ["Se", "1d", 0.5, 0.5, 0.4382], ["Se", "2g", 0, 0.2538, 0.9961]], "relaxed_in": "r²SCAN+rVV10", "starting_structure": "a calculated one from the Open Quantum Materials Database"}, "ground_state": {"method": "r²SCAN+rVV10", "program": "dft", "energy_above_hull_meV_per_atom": 36, "magnetic_order": "none"}, "notes_on_the_results": {"notes": ["As the potential relaxes it in this supercell, without DFT, the vacancy is lowest at Ca1. It is 0.15 eV higher at Ca2.", "The potential's figures are counted from its own lowest form, which it puts 0.15 eV below the one that is lowest in r²SCAN+rVV10.", "The path passes a resting place that DFT didn't calculate, and that the potential, on a structure that it alone relaxed, puts within 0.04 eV of the lowest form. If DFT had it lower than that form, the barrier would be higher by the difference.", "The barrier isn't corrected for the strain between the defect and its periodic copies, which is often worth 0.1 eV. The potential's correction, from a cell of 256 atoms (20.2 Å), wasn't applied, since the potential misses r²SCAN+rVV10's energy for a form or saddle here by over 0.2 eV. With the larger cell's energies, the potential's own barrier would go from 1.36 to 1.48 eV. No elastic band was run there, and its forms and saddles were only relaxed again, so one of them may have turned into another. By a sum over point charges, the charge's interaction with its copies makes the barrier too high by about 0.4 eV divided by the static permittivity, which wasn't calculated.", "In the potential, and before any correction for the cell's size, the limiting hop has a resting place on the way, 1.34 eV below the saddle.", "On the potential's vacancy and saddle, r²SCAN+rVV10 found forces of 0.11 eV/Å (rms). Relaxing them in r²SCAN+rVV10 moved atoms by up to 0.23 Å. That took 1 step for the vacancy and 4 steps for the saddle.", "Of 10 candidate hops, the potential has a finished band for 9. The search dropped 1 of the 10 beforehand, for lying over about 5 eV halfway or for sliding to another resting place. With no correction for the cell's size, it has the limiting hop's top at 1.36 eV. The lowest hops that this calculation left to the potential are one from Ca2 to Ca1, of 4.15 Å along ⟨212⟩, with its top at 1.87 eV; one from Ca1 to Ca1, of 4.11 Å along a, at 1.92 eV; one from Ca2 to Ca1, of 4.18 Å along ⟨212⟩, at 1.94 eV.", "Joining hops into one network in all three directions takes 3.57 eV, by a calculation that rests partly on structures which only the potential relaxed. The search tries no hop longer than 6.3 Å, and the 3.57 eV hop is nearly that long, so it may have missed a lower path. The 3.57 eV is by Ca's own sites alone, and a path by way of Ge's is probably lower.", "The potential's own barrier has no value, since the vacancy's forms shift against each other by 0.35 eV between supercells of 64 and 256 atoms. Taken as they stand, its energies give 1.36 eV in this supercell.", "The remaining notes are on the crystal's structure and ground state.", "The crystal's relaxation began in space group Pm with 8 atoms in the primitive cell, and ended within 0.03 Å of the higher symmetry of space group Pmm2."]}, "run_times": {"this_property": ["The learned potential PET-MAD, relaxations and nudged elastic bands for a vacancy's hops, then single points of the smaller cell in PET-OMat (63 atoms, at least 9 paths, minima and saddles relaxed again with 255 atoms): 13 min on 16 vCPUs (AMD EPYC).", "The learned potential PET-MAD, finite-difference Hessian to precondition DFT's steps, 4 runs (63 atoms): 43 to 48 s each on 4 vCPUs (AMD EPYC), summing to 3.0 min.", "r²SCAN+rVV10 single point, 12 runs (63 atoms, 1 k-point, charged cell): 34 to 52 s each on 4 vCPUs, summing to 8.2 min.", "Together these used 4.3 vCPU-hours."]}}